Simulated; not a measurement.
{"formula": "BaCaMg10", "space_group": "Pmmm", "property": "Bader charges", "method": {"name": "r²SCAN, with Bader's analysis of the density", "program": "our DFT code", "known_error": "In our tests on over 100 crystals, our DFT code's and VASP's mean charges of an element differed by 0.01 e in the median, and by about 0.3 e at most, in perchlorates, where our DFT code's match a calculation with all the electrons."}, "notes": ["Sites are numbered by element in the order of the structure's list, and are given only where an element's atoms differ by 0.05 e or more.", "A Bader charge is not an oxidation state: in a salt it's usually smaller, and in an alloy it also counts how the atoms share the space.", "Our own script averages the atoms' charges, and gives any maximum of the density on a bond between two like atoms of a non-metal or metalloid to those atoms.", "Electrons between the atoms, as in an electride, count as an atom's unless the density has a maximum there."], "structure": {"cell": {"a": 5.026, "b": 6.192, "c": 10.772}, "sites": [["Ba", "1a", 0, 0, 0], ["Ca", "1g", 0, 0.5, 0.5], ["Mg", "1d", 0.5, 0, 0.5], ["Mg", "1f", 0.5, 0.5, 0], ["Mg", "2q", 0, 0, 0.342], ["Mg", "2r", 0, 0.5, 0.1774], ["Mg", "4v", 0.5, 0.2526, 0.2558]], "relaxed_in": "r²SCAN", "starting_structure": "a calculated one from the Alexandria database"}, "values": {"mean_charges_e": {"Ba": 1.05, "Ca": 1.32, "Mg": -0.24}, "charges_of_unlike_sites_e": {"Mg1": -0.63, "Mg2": 0.4, "Mg3": -0.73, "Mg4": -1.02, "Mg5": 0.34}, "mean_basin_volumes_Å3": {"Ba": 32.8, "Ca": 18.9, "Mg": 28.4}}, "ground_state": {"method": "r²SCAN", "program": "our DFT code", "energy_above_hull_meV_per_atom": 44, "magnetic_order": "none"}, "run_times": {"this_property": ["Our DFT code, r²SCAN single point with Bader charges (12 atoms, 280 k-points): 18 s on 16 vCPUs (AMD EPYC)."]}}